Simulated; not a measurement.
{"formula": "Al2O3", "space_group": "R-3c", "property": "a dopant's or impurity's charge states, levels and formation energy", "of": {"defect": "Hf on Al's site"}, "series": ["Guests on Al's site in Al2O3 (R-3c)", "Hf on Al's site in different crystals"], "results": {"r²SCAN": {"method": {"name": "r²SCAN supercell at one k-point, searched from several starting structures in PBEsol, corrected for its size, and set against HSE06's band edges, with the energies of the states that are stable or nearly so from a larger supercell of 190 atoms", "program": "VASP 6.6.1 for the supercells and the alignment of the band edges, and our DFT code for the host's permittivities, gap in HSE06 and competing phases, with our own scripts for the search, the relaxations and the size correction", "known_error": "As it's run here, against 33 measured levels of 4d and 5d metals on a site (21 in Si or Ge), this method was 0.18 eV off on average, or 14% of the gap (35% at worst), and mostly too high, where guessing mid-gap is 26% off. Any that it didn't find in the gap (5) count as at its edge. That passed our mark. As it's run here, 16 levels of single donors were 0.12 eV from measured ones on average, or 39% of their mean depth. It gave no value for 4 more, which may be the harder ones. The tests of the method as it's run here weren't blind: the calculation, and our rules for which values count, were refined after results on those cases had been seen, though nothing was fitted to them. With earlier builds and no larger supercell, a blind test missed our pass mark on 20 donors, whose depths were 0.15 eV from measured ones on average (75% of the mean depth). Formation energies were checked only for 8 interstitial 3d metals in Si, and were 0.43 eV (16%) from measured ones on average, and mostly too low.", "formation_energies": "They are VASP's, all raised by 0.24 eV, which is our DFT code's difference from it on single points at a charge of +1, each with its own elements. That is because VASP's PAW files here are lighter. At a charge of −2 the shifted energy still lies about 0.16 eV above our DFT code's."}, "values": {"host_band_gap_in_HSE06_eV": 8.11, "stable_charges": [1, 0, -1, -2], "transition_levels": [{"charges": "+1/0", "above_valence_band_eV": 6.87, "below_conduction_band_eV": 1.24}, {"charges": "0/-1", "above_valence_band_eV": 7.62, "below_conduction_band_eV": 0.49}, {"charges": "-1/-2", "above_valence_band_eV": 8.07, "below_conduction_band_eV": 0.04}], "formation_energy_with_fermi_level_at_valence_band_top_eV": {"+1": -2.85, "0": 4.03, "-1": 11.65, "-2": 19.72, "-3": 27.86, "-4": 36.73}, "formation_energy_with_fermi_level_in_mid_gap_eV": 1.21, "growth_for_these_energies": {"favours_the_defect": "most", "chemical_potentials_from_elements_at_0_K_eV": {"Hf": -0.85, "Al": -0.35}, "in_equilibrium_with": ["solid HfAl₂ from the Materials Project", "solid HfO₂ from the Materials Project"]}, "unpaired_electrons": {"+1": 0, "0": 1, "-1": 0, "-2": 1}, "capture_of_a_carrier": {"charge_before": 0, "captures": "hole", "zero_phonon_line_eV": 6.87, "relaxation_energy_eV": 1.16, "mean_phonon_energy_meV": 89, "huang_rhys_factor": 13.1, "classical_barrier_to_nonradiative_capture_eV": 6.99, "emission_peak_if_radiative_eV": 5.71, "emission_width_at_300_K_eV": 0.78}}, "bader_charges": {"method": "Bader's partition of r²SCAN's density in our DFT code, on VASP's structures and spins, in units of e. They are usually much smaller than formal charges.", "doubt": "For this defect, or for many in silicon, our DFT code warned of the partition, or left some electrons in basins without a nucleus. So all these charges may be far off.", "by_the_cell's_charge": {"+1": {"guest": 2.69, "atom_that_it_replaces": 2.6, "nearest_neighbours": [{"element": "O", "count": 6, "mean_charge": -1.61, "in_the_perfect_crystal": -1.73}]}, "0": {"guest": 2.14, "atom_that_it_replaces": 2.6, "nearest_neighbours": [{"element": "O", "count": 6, "mean_charge": -1.65, "in_the_perfect_crystal": -1.73}]}, "−1": {"guest": 1.54, "atom_that_it_replaces": 2.6, "nearest_neighbours": [{"element": "O", "count": 6, "mean_charge": -1.65, "in_the_perfect_crystal": -1.73}]}, "−2": {"guest": 1.14, "atom_that_it_replaces": 2.6, "nearest_neighbours": [{"element": "O", "count": 6, "mean_charge": -1.69, "in_the_perfect_crystal": -1.73}]}}}, "second_code": {"method": "Our DFT code repeated the stable states in r²SCAN as single points on VASP's structures and spins, with its own PAW files and its own energies of the elements. It then searched each for a lower electronic state, with the spin free and the atoms held. The structures, the band edges, any change in a larger supercell and any hydrogen-like estimate are taken from the first calculation, so those aren't checked.", "levels_above_valence_band": {"(+1/0)": {"VASP_eV": 6.87, "dft_eV": 6.81, "difference_as_percent_of_the_gap": -0.8}, "(0/−1)": {"VASP_eV": 7.62, "dft_eV": 7.57, "difference_as_percent_of_the_gap": -0.7}, "(−1/−2)": {"VASP_eV": 8.07, "dft_eV": 8.03, "difference_as_percent_of_the_gap": -0.5}}, "formation_energy_from_the_elements_in_mid_gap": {"dft_eV": 0.71, "difference_as_percent": 52.1}, "search_by_charge": {"+1": "It found no state more than 0.05 eV lower.", "0": "It found no state more than 0.05 eV lower.", "−1": "It found no state more than 0.05 eV lower.", "−2": "It found no state more than 0.05 eV lower."}}, "g0w0": {"method": "Our DFT code ran G₀W₀ from r²SCAN, without spin–orbit coupling, on the host's own cell, with a k-mesh of 3×3×3, and on the defect's closed shells, with the supercell's 80 sites and one k-point. A closed shell's quasiparticle gives the level with the atoms held, and our own code corrects that for the cell's size, taking its charge as a point. VASP's energy of the relaxation that follows is added where an electron leaves, and subtracted where one arrives. A level that takes several electrons at once is the mean of its steps. These levels weren't converged in the cell's size or checked against measurements, and a d or f level can depend strongly on the functional from which G₀W₀ starts.", "host's_gap_eV": 9.68, "levels": {"(+1/0)": {"r²SCAN's_level_as_percent_of_HSE06's_gap": 85, "G₀W₀'s_level_above_its_valence_band_eV": 7.61, "as_percent_of_its_gap": 79, "steps": [{"from_charge": 1, "to_charge": 0, "G₀W₀'s_level_with_the_atoms_held_eV": 8.75, "r²SCAN's_relaxation_energy_eV": 1.09, "change_in_a_larger_supercell_eV": -0.04}]}, "(0/−1)": {"r²SCAN's_level_as_percent_of_HSE06's_gap": 94, "G₀W₀'s_level_above_its_valence_band_eV": 8.31, "as_percent_of_its_gap": 86, "steps": [{"from_charge": -1, "to_charge": 0, "G₀W₀'s_level_with_the_atoms_held_eV": 5.85, "r²SCAN's_relaxation_energy_eV": 2.4, "change_in_a_larger_supercell_eV": 0.06}]}, "(−1/−2)": {"r²SCAN's_level_as_percent_of_HSE06's_gap": 100, "G₀W₀'s_level_above_its_valence_band_eV": 8.79, "as_percent_of_its_gap": 91, "steps": [{"from_charge": -1, "to_charge": -2, "G₀W₀'s_level_with_the_atoms_held_eV": 9.91, "r²SCAN's_relaxation_energy_eV": 1.16, "change_in_a_larger_supercell_eV": 0.04}]}}}}, "HSE06": {"method": {"name": "HSE06 supercell at one k-point, with the atoms relaxed from where r²SCAN left them after a search in PBEsol, and corrected for its size, with r²SCAN's changes of energy in a larger supercell of 190 atoms", "program": "Our DFT code, after the semilocal runs in VASP 6.6.1, with our own scripts for the search, the relaxations and the size correction", "known_error": "As it's run here, against 33 measured levels of 4d and 5d metals on a site (21 in Si or Ge), this method was 0.12 eV off on average, or 10% of the gap (32% at worst), and mostly too high, where guessing mid-gap is 26% off. Any that it didn't find in the gap (6) count as at its edge. That passed our mark. As it's run here, 19 levels of single donors were 0.10 eV from measured ones on average, or 32% of their mean depth. It gave no value for 1 more, which may be the harder ones. The tests of the method as it's run here weren't blind: the calculation, and our rules for which values count, were refined after results on those cases had been seen, though nothing was fitted to them. With an earlier build of VASP, no larger supercell and the atoms held, a blind test missed our pass mark on 20 donors, whose depths were 0.13 eV from measured ones on average (59% of the mean depth)."}, "values": {"host_band_gap_eV": 8.12, "stable_charges": [1, 0, -1, -3], "further_charges_may_be_stable": true, "transition_levels": [{"charges": "+1/0", "above_valence_band_eV": 6.76, "below_conduction_band_eV": 1.36}, {"charges": "0/-1", "above_valence_band_eV": 7.39, "below_conduction_band_eV": 0.73}, {"charges": "-1/-3", "above_valence_band_eV": 7.94, "below_conduction_band_eV": 0.18}], "capture_of_a_carrier": {"charge_before": 0, "captures": "hole", "zero_phonon_line_eV": 6.76, "relaxation_energy_eV": 1.06, "mean_phonon_energy_meV": 90, "huang_rhys_factor": 11.8, "classical_barrier_to_nonradiative_capture_eV": 7.66, "emission_peak_if_radiative_eV": 5.7, "emission_width_at_300_K_eV": 0.75}}}, "DD-RSH-CAM": {"method": {"name": "DD-RSH-CAM supercell at one k-point, with the atoms relaxed from where r²SCAN left them after a search in PBEsol, and corrected for its size, with r²SCAN's changes of energy in a larger supercell of 190 atoms", "program": "Our DFT code, after the semilocal runs in VASP 6.6.1, with our own scripts for the search, the relaxations and the size correction", "known_error": "As it's run here, against 31 measured levels of 4d and 5d metals on a site (21 in Si or Ge), this method was 0.17 eV off on average, or 13% of the gap (32% at worst), and mostly too high, where guessing mid-gap is 25% off. Any that it didn't find in the gap (6) count as at its edge. That passed our mark. It gave no value for 2 more. As it's run here, 20 levels of single donors were 0.15 eV from measured ones on average, or 50% of their mean depth, and mostly too deep. The tests of the method as it's run here weren't blind: the calculation, and our rules for which values count, were refined after results on those cases had been seen, though nothing was fitted to them. With an earlier build of VASP, no larger supercell and the atoms held, a blind test missed our pass mark on 17 donors, whose depths were 0.19 eV from measured ones on average (79% of the mean depth)."}, "values": {"host_band_gap_eV": 9.99, "stable_charges": [1, 0, -1, -3, -5], "further_charges_may_be_stable": true, "transition_levels": [{"charges": "+1/0", "above_valence_band_eV": 8.07, "below_conduction_band_eV": 1.92}, {"charges": "0/-1", "above_valence_band_eV": 8.75, "below_conduction_band_eV": 1.24}, {"charges": "-1/-3", "above_valence_band_eV": 9.28, "below_conduction_band_eV": 0.71}, {"charges": "-3/-5", "above_valence_band_eV": 9.89, "below_conduction_band_eV": 0.1}], "capture_of_a_carrier": {"charge_before": 0, "captures": "hole", "zero_phonon_line_eV": 8.07, "relaxation_energy_eV": 1.15, "mean_phonon_energy_meV": 94, "huang_rhys_factor": 12.2, "classical_barrier_to_nonradiative_capture_eV": 10.35, "emission_peak_if_radiative_eV": 6.91, "emission_width_at_300_K_eV": 0.8}}}}, "formation_energy_from_the_elements_in_mid_gap": {"about": "The guest comes from its element at 0 K, and any atom that it replaces returns to its own, so no compound limits their chemical potentials. The Fermi level is in the middle of HSE06's gap, and each method has its own lowest charge there. The elements have r²SCAN's structures and magnetic orders in each method, but for weak moments and moves worth under 0.05 eV, and any change that r²SCAN found in a larger supercell is added in each. Unless it's noted otherwise, the r²SCAN and rev-vdW-DF2 values are VASP's, shifted by our DFT code's difference from it on single points in r²SCAN. The HSE06 value comes from the same code and supercells as its levels, with no dispersion forces. The rev-vdW-DF2 value comes from single points in VASP on r²SCAN's structures and spins, at each charge within 0.5 eV of the lowest in r²SCAN. HSE06's and rev-vdW-DF2's formation energies haven't been checked against measurements. HSE06's value rests on elemental Hf, and a hybrid is poorly suited to a metal with partly filled d bands. The shift of VASP's values is 0.24 eV upwards.", "r²SCAN": {"program": "VASP, shifted towards our DFT code", "charge": 1, "energy_eV": 0.71}, "HSE06": {"program": "our DFT code", "charge": 1, "energy_eV": 0.75, "by_charge_with_fermi_level_at_valence_band_top_eV": {"+1": -3.31, "0": 3.45, "−1": 10.84, "−3": 26.72}}, "rev-vdW-DF2": {"program": "VASP, shifted towards our DFT code", "charge": 1, "energy_eV": 1.03}, "agreement": {"on_the_sign": "they agree", "spread_eV": 0.32, "spread_as_percent_of_the_mean_size": 39}}, "explaining_quantities": {"about": "These are for the first supercell, and the charges that came out stable, except those whose energy is only an estimate. Each functional relaxes from the last one's structure, and stops once it's predicted to gain under 8 meV more (16 in r²SCAN, after its first step), so distances may be a few hundredths of an Å off its own minimum, or still the last one's. One k-point can split bonds that should be equal, by as much as 6% for a soft centre in a narrow gap, and so a splitting of that size doesn't show a real distortion. A guest's move off its site may be false too. Orbitals are Kohn–Sham ones at the supercell's one k-point, which misses the band edges, and count from that functional's own valence-band top with no correction for the cell's charge, so they aren't transition levels. The nearest atoms needn't all be bonded.", "host_band_edges_on_r²SCAN's_structure_with_the_mean_potentials_aligned": {"r²SCAN": {"valence_band_top_eV": 0.0, "conduction_band_bottom_eV": 7.15}, "HSE06": {"valence_band_top_eV": -0.88, "conduction_band_bottom_eV": 7.23}}, "host_static_permittivity_in_r²SCAN_principal_values": [9.4, 9.4, 11.4], "r²SCAN": {"moments_and_shares": "within VASP's atomic spheres", "nearest_atoms_of_the_replaced_atom_Å": {"O": [1.86, 1.86, 1.86, 1.97, 1.97, 1.97]}, "by_charge": {"+1": {"no_atom_moved_in_this_functional": true, "nearest_atoms_Å": {"O": [1.96, 1.96, 1.96, 2.11, 2.11, 2.11]}, "guest_off_its_site_Å": 0.11, "largest_move_of_a_host_atom_Å": 0.16, "the_cell's_moment_μB": 0, "highest_filled_orbital": {"eV": -0.16, "percent_on_the_guest": 0}, "lowest_empty_orbital": {"eV": 6.39, "percent_on_the_guest": 83}}, "0": {"nearest_atoms_Å": {"O": [2.01, 2.01, 2.02, 2.19, 2.19, 2.19]}, "guest_off_its_site_Å": 0.18, "largest_move_of_a_host_atom_Å": 0.25, "the_cell's_moment_μB": 1, "moment_on_the_guest_μB": 0.62, "highest_filled_orbital": {"eV": 6.1, "percent_on_the_guest": 79}, "lowest_empty_orbital": {"eV": 7.06, "percent_on_the_guest": 84}}, "-1": {"nearest_atoms_Å": {"O": [2.01, 2.01, 2.02, 2.23, 2.23, 2.24]}, "guest_off_its_site_Å": 0.28, "largest_move_of_a_host_atom_Å": 0.9, "the_cell's_moment_μB": 0, "highest_filled_orbital": {"eV": 4.93, "percent_on_the_guest": 53}, "lowest_empty_orbital": {"eV": 6.94, "percent_on_the_guest": 82}}, "-2": {"nearest_atoms_Å": {"O": [2.02, 2.06, 2.08, 2.21, 2.26, 2.27]}, "guest_off_its_site_Å": 0.29, "largest_move_of_a_host_atom_Å": 0.94, "the_cell's_moment_μB": 1, "moment_on_the_guest_μB": 0.52, "highest_filled_orbital": {"eV": 5.96, "percent_on_the_guest": 70}, "lowest_empty_orbital": {"eV": 7.22, "percent_on_the_guest": 82}}}}, "HSE06": {"moments_and_shares": "Hirshfeld's and Voronoi's, in our DFT code", "nearest_atoms_of_the_replaced_atom_Å": {"O": [1.86, 1.86, 1.86, 1.97, 1.97, 1.97]}, "by_charge": {"+1": {"nearest_atoms_Å": {"O": [1.98, 1.98, 1.98, 2.12, 2.12, 2.13]}, "guest_off_its_site_Å": 0.12, "largest_move_of_a_host_atom_Å": 0.18, "the_cell's_moment_μB": 0, "highest_filled_orbital": {"eV": -0.16, "percent_on_the_guest": 0}, "lowest_empty_orbital": {"eV": 7.56, "percent_on_the_guest": 57}}, "0": {"nearest_atoms_Å": {"O": [2.01, 2.02, 2.03, 2.17, 2.17, 2.18]}, "guest_off_its_site_Å": 0.16, "largest_move_of_a_host_atom_Å": 0.25, "the_cell's_moment_μB": 1, "moment_on_the_guest_μB": 0.62, "highest_filled_orbital": {"eV": 6.52, "percent_on_the_guest": 56}, "lowest_empty_orbital": {"eV": 8.37, "percent_on_the_guest": 56}}, "-1": {"nearest_atoms_Å": {"O": [2.02, 2.02, 2.02, 2.22, 2.22, 2.22]}, "guest_off_its_site_Å": 0.26, "largest_move_of_a_host_atom_Å": 0.92, "the_cell's_moment_μB": 0, "highest_filled_orbital": {"eV": 5.2, "percent_on_the_guest": 30}, "lowest_empty_orbital": {"eV": 8.14, "percent_on_the_guest": 53}}, "-3": {"nearest_atoms_Å": {"O": [1.99, 2.13, 2.15, 2.16, 2.16, 2.28]}, "guest_off_its_site_Å": 0.3, "largest_move_of_a_host_atom_Å": 1.27, "the_cell's_moment_μB": 0, "highest_filled_orbital": {"eV": 5.67, "percent_on_the_guest": 28}, "lowest_empty_orbital": {"eV": 8.3, "percent_on_the_guest": 46}}}}, "DD-RSH-CAM": {"moments_and_shares": "Hirshfeld's and Voronoi's, in our DFT code", "nearest_atoms_of_the_replaced_atom_Å": {"O": [1.86, 1.86, 1.86, 1.97, 1.97, 1.97]}, "by_charge": {"+1": {"nearest_atoms_Å": {"O": [1.97, 1.97, 1.98, 2.11, 2.11, 2.11]}, "guest_off_its_site_Å": 0.11, "largest_move_of_a_host_atom_Å": 0.17, "the_cell's_moment_μB": 0, "highest_filled_orbital": {"eV": -0.19, "percent_on_the_guest": 0}, "lowest_empty_orbital": {"eV": 9.75, "percent_on_the_guest": 56}}, "0": {"nearest_atoms_Å": {"O": [2.02, 2.03, 2.04, 2.17, 2.17, 2.18]}, "guest_off_its_site_Å": 0.14, "largest_move_of_a_host_atom_Å": 0.25, "the_cell's_moment_μB": 1, "moment_on_the_guest_μB": 0.65, "highest_filled_orbital": {"eV": 6.94, "percent_on_the_guest": 58}, "lowest_empty_orbital": {"eV": 10.47, "percent_on_the_guest": 55}}, "-1": {"nearest_atoms_Å": {"O": [2.03, 2.03, 2.03, 2.2, 2.21, 2.21]}, "guest_off_its_site_Å": 0.23, "largest_move_of_a_host_atom_Å": 0.97, "the_cell's_moment_μB": 0, "highest_filled_orbital": {"eV": 5.77, "percent_on_the_guest": 31}, "lowest_empty_orbital": {"eV": 10.25, "percent_on_the_guest": 52}}, "-3": {"nearest_atoms_Å": {"O": [1.99, 2.13, 2.13, 2.16, 2.17, 2.29]}, "guest_off_its_site_Å": 0.31, "largest_move_of_a_host_atom_Å": 1.29, "the_cell's_moment_μB": 0, "highest_filled_orbital": {"eV": 6.25, "percent_on_the_guest": 29}, "lowest_empty_orbital": {"eV": 10.41, "percent_on_the_guest": 44}}, "-5": {"nearest_atoms_Å": {"O": [2.14, 2.17, 2.17, 2.19, 2.21, 2.25], "Al": [2.59, 2.59, 2.59]}, "guest_off_its_site_Å": 0.33, "largest_move_of_a_host_atom_Å": 1.28, "the_cell's_moment_μB": 0, "highest_filled_orbital": {"eV": 6.33, "percent_on_the_guest": 32}, "lowest_empty_orbital": {"eV": 10.83, "percent_on_the_guest": 20}}}}}, "structure": {"host": {"relaxed_in": "r²SCAN", "relaxed_by": "our DFT code", "cell": {"a": 4.759, "c": 12.996}, "sites": [["Al", "12c", 0, 0, 0.1481], ["O", "18e", 0.3064, 0, 0.25]], "starting_structure": "a measured one from the Crystallography Open Database"}, "defect_in_r²SCAN": {"supercell_vectors_Å": [[-4.759, -8.244, 0.0], [-9.519, 0.0, 0.0], [-4.759, -2.748, -8.664]], "the_16_nearest_atoms_from_the_guest_by_charge_Å": {"+1": [["O", 0.99, 1.52, -0.76], ["O", 0.82, -1.62, -0.75], ["O", -1.81, 0.1, -0.76], ["O", -0.71, -1.32, 1.48], ["O", 1.5, 0.05, 1.48], ["O", -0.79, 1.28, 1.48], ["Al", 0.0, 0.0, 2.82], ["Al", 0.01, -2.84, 0.62], ["Al", -2.46, 1.41, 0.62], ["Al", 2.45, 1.43, 0.62], ["O", -1.44, -2.73, -0.72], ["O", -1.65, 2.61, -0.72], ["O", 3.09, 0.12, -0.72], ["Al", 2.44, -1.39, -1.61], ["Al", -0.01, 2.81, -1.61], ["Al", -2.43, -1.42, -1.61]], "0": [["O", -1.89, 0.11, -0.67], ["O", 0.86, -1.69, -0.67], ["O", 1.04, 1.59, -0.67], ["O", 1.54, 0.04, 1.55], ["O", -0.74, -1.36, 1.55], ["O", -0.81, 1.32, 1.55], ["Al", 0.0, 0.0, 2.8], ["Al", 0.02, -2.82, 0.68], ["Al", 2.44, 1.43, 0.68], ["Al", -2.46, 1.4, 0.69], ["O", -1.45, -2.74, -0.66], ["O", 3.1, 0.12, -0.66], ["O", -1.65, 2.63, -0.66], ["Al", 2.43, -1.39, -1.54], ["Al", -2.43, -1.41, -1.54], ["Al", 0.0, 2.81, -1.54]], "-1": [["O", -1.94, 0.1, -0.53], ["O", 0.89, -1.73, -0.53], ["O", 1.05, 1.64, -0.53], ["O", 1.52, 0.04, 1.63], ["O", -0.74, -1.34, 1.63], ["O", -0.8, 1.31, 1.63], ["Al", 0.0, 0.0, -2.67], ["Al", 0.0, 0.0, 2.88], ["Al", 0.02, -2.83, 0.81], ["Al", 2.43, 1.44, 0.81], ["Al", -2.47, 1.4, 0.81], ["O", 3.09, 0.12, -0.55], ["O", -1.45, -2.73, -0.55], ["O", -1.65, 2.62, -0.55], ["Al", 2.45, -1.4, -1.44], ["Al", -2.45, -1.42, -1.44]], "-2": [["O", 0.71, -1.84, -0.44], ["O", 0.95, 1.74, -0.55], ["O", -1.98, 0.18, -0.62], ["O", 1.48, 0.1, 1.63], ["O", -0.82, -1.29, 1.66], ["O", -0.85, 1.36, 1.61], ["Al", -0.01, 0.02, -2.65], ["Al", -0.09, 0.07, 2.86], ["Al", 2.21, -1.24, -1.37], ["Al", 2.36, 1.5, 0.77], ["Al", -0.08, -2.79, 0.86], ["Al", -2.49, 1.45, 0.77], ["O", 3.08, 0.24, -0.58], ["O", -1.59, -2.69, -0.57], ["Al", -2.55, -1.35, -1.46], ["Al", -0.1, 2.91, -1.44]]}}}, "notes": {"on all the methods": ["Charges from +1 to −5 were calculated, in a supercell of 80 atoms whose images lie 9.5 Å apart. There, at one mean-value k-point, away from Γ, VASP relaxed 85 defect structures with PBEsol, and then, with r²SCAN, the best at each charge that the defect held. A relaxation stops, often at its first step in the second functional, once it is predicted to gain under 4 meV more in the first or 8 meV in the second (16 after its first step), and that gain is counted. One that runs out of steps may have up to 50 meV left. The size correction (after Kumagai and Oba) uses a static permittivity of 9.4 to 11.4 by axis. Of the structures in PBEsol, 44 began from random distortions, at charges of +1, 0, −1, −2 and −3. Where PBEsol left other forms near the best there, the lowest few were relaxed in r²SCAN too. Last, two in PBEsol began from the best structure of a nearby charge. That stage found no clearly lower state that is counted.", "Only the nearest neighbours are listed, so longer bonds may be left out.", "Every value leaves out spin–orbit coupling, which in r²SCAN hardly changes the host's gap. It is strong in the 5d shell of Hf, so any level or spin that involves that shell is less sure.", "The host was relaxed with its symmetry kept. On a coarser k-mesh that both codes took, VASP's gap with the supercell's PAW files differs from our DFT code's in HSE06 by −0.025 eV (−0.3%), and in DD-RSH-CAM by −0.117 eV (−1.2%). The conduction-band bottom is set by our DFT code's gap, so depths below it from VASP's cells would change by as much against VASP's own.", "DD-RSH-CAM's share of exact exchange comes from the electronic permittivity in r²SCAN, and wasn't made self-consistent. Fitted to the screening in the random-phase approximation on r²SCAN's bands, its inverse range is 1.56 Å⁻¹.", "The search can still miss a lower structure. In 91 settled defects of a random sample, twelve further random starting structures at each charge that they held lowered the least energy at some Fermi level by over 0.1 eV in 11, in r²SCAN's first supercell. The median of those falls was 0.4 eV (17% of the gap), and the largest 1.9 eV. Counting unstable charges too, 27 of 424 states fell by over 0.1 eV. This record's values include no such further random structures.", "To scale any error here, 0.1 eV is 1.2% of this crystal's gap in HSE06. The tests and other runs of ours that the methods' notes cite mostly used earlier builds of the programs."], "on r²SCAN": ["Aligned by the mean electrostatic potential, HSE06's valence-band top lies 0.88 eV below r²SCAN's, and its conduction-band bottom 0.07 eV above r²SCAN's, whose gap is 7.15 eV with the supercell's settings. Unless it is said below, a deep level stays put while those edges move, so its depth changes by that edge's shift.", "With r²SCAN, VASP also relaxed the states that are stable or nearly so in a larger supercell, of 190 atoms whose images lie 12.7 Å apart, and corrected them likewise. That changed their energies by −0.01 eV at +1, −0.05 eV at 0, +0.01 eV at −1, +0.04 eV at −2 and +0.08 eV at −3. The results include those changes, while the structures and the relaxation that follows a capture are the first cell's. Any other charge takes the change of the nearest one that was repeated. Counting from the valence-band top, the first cell alone gave (+1/0) at 6.91 eV; (0/−1) at 7.56 eV; (−1/−2) at 8.04 eV; (−2/−3) at 8.10 eV.", "At a charge of +1, it has 6 O at 1.96 to 2.11 Å, where Al had 6 O at 1.86 to 1.97 Å. At a charge of 0, with one unpaired electron and 84% of the atoms' spin on one Hf, it has 6 O at 2.01 to 2.19 Å, where Al had 6 O at 1.86 to 1.97 Å. At a charge of −1, it has 6 O at 2.01 to 2.24 Å, where Al had 6 O at 1.86 to 1.97 Å, and lies 0.3 Å off the site, and one Al atom has moved 0.9 Å towards the defect's site. At a charge of −2, with one unpaired electron and 73% of the atoms' spin on one Hf, it has 6 O at 2.02 to 2.27 Å, where Al had 6 O at 1.86 to 1.97 Å, and lies 0.3 Å off the site, and one Al atom has moved 0.9 Å towards the defect's site.", "At a charge of −3 it or the atoms near it can rearrange, but the best such structure that was found misses being stable by 0.03 eV where it comes nearest: it has 6 O at 1.98 to 2.29 Å, where Al had 6 O at 1.86 to 1.97 Å, and lies 0.3 Å off the site, and one Al atom has moved 1.3 Å off its site.", "At a charge of 0 the defect can capture a hole from the valence-band top, which frees 6.87 eV. The atoms then move, by 1.3 amu^½ Å in mass-weighted distance, and give 1.16 eV to phonons, so the emission peaks at 5.71 eV. Of that relaxation, 0.49 eV is the correction for the cell's size, mostly for the ions' polarisation beyond it. The motion and its forces are only those within the cell. By the forces that set off that motion, the phonons' mean energy is 89 meV, and so the Huang–Rhys factor is 13. That makes the band 0.76 eV wide at half its height in the cold, and 0.78 eV at 300 K. The two states' parabolas cross 7.0 eV up, which is the classical barrier to capture without light. Any error in HSE06's gap passes into these energies. Stiff modes rule the phonons' mean energy, so the Huang–Rhys factor is a lower bound. This isn't the light of a transition within Hf's own d or f shells, which wasn't calculated. The hole is taken from its band's edge, though by this method it first traps itself in this crystal, by 0.80 eV, which would lower the zero-phonon line by as much. In our tests of an earlier version of this method in GaN, emission peaks were 0.15 to 0.9 eV too low, or 4 to 26% of its gap.", "Where Hf has a partly filled d or f shell, its levels are less sure, since r²SCAN misplaces such a shell. That near the conduction-band bottom, and at so high a charge, (−1/−2) may not lie in the gap at all, given the error of the correction for the cell's size.", "With the Fermi level at the valence-band top, the formation energy is 45.32 eV at a charge of −5. By these runs that charge is never stable, and in a larger cell the defect may not keep it.", "O₂ is taken as no richer than at 1000 K and 1 bar, and all else is at 0 K. With the Fermi level less than 2.85 eV above the valence-band top its energy is below zero, so it would form until it had pushed the Fermi level back.", "At a charge of −4, where it isn't stable, the last carriers may be the band's own, which only so small a cell holds near the defect. The size correction reaches 2.5 eV in the first supercell, so the energy at a charge of −4 is less sure. The level (−1/−2) lies inside r²SCAN's own conduction band, and would leave the gap if it moved with that edge to HSE06's. HSE06 often makes so wide a gap too narrow, by a few tenths of an eV or, in the widest, by over 2 eV, so levels may lie further from one edge or both than is given, and one just inside the true gap may be missed. The edges' error also passes into the formation energies of charged states, and of those with a shallow or localised carrier.", "The chemical potentials rest on energies at 0 K in r²SCAN, by our DFT code, of the elements, the host and any competing phases, each relaxed within its symmetry and searched for lower magnetic states in small cells. Those phases were picked from lists of known and predicted crystals by earlier calculations and learned potentials' estimates, so one may have been missed. Unmeasured cells that seem to be only the host with a little of the guest weren't counted."], "on HSE06": ["Our DFT code then relaxed the perfect cell and seven of the defect's structures in HSE06, on the same lattice. The perfect cell's atoms hardly moved. The valence-band top and the gap of 8.12 eV are HSE06's by our DFT code for the crystal's own cell, whose atoms were relaxed likewise, but on a k-mesh and with its symmetry kept. That widened the gap by 0.01 eV.", "At each structure's end our DFT code searched for a lower electronic state, with the net spin free. The atoms were held in that search, so it can miss a state that is lower only once they have moved. For the states that count it found none more than 0.03 eV lower.", "With r²SCAN, VASP also relaxed the states that are stable or nearly so in a larger supercell, of 190 atoms whose images lie 12.7 Å apart, and corrected them likewise. That changed their energies by −0.01 eV at +1, −0.05 eV at 0, +0.01 eV at −1, +0.04 eV at −2 and +0.08 eV at −3. HSE06 wasn't run in that cell, and its energies at those charges are given the same changes. Any other charge takes the change of the nearest one that was repeated.", "As the Fermi level rises through the gap, the defect's charge goes from +1 to 0, then −1, then −3. (+1/0) lies 6.76 eV above the valence-band top and 1.36 eV below the conduction-band bottom. (0/−1) lies 7.39 eV above the valence-band top and 0.73 eV below the conduction-band bottom. (−1/−3) lies 7.94 eV above the valence-band top and 0.18 eV below the conduction-band bottom. It takes more than one electron at once, but there the charge −2 lies 0.01 eV higher, so near that a negative U isn't shown.", "Counting from the valence-band top, the study from r²SCAN's energies, in HSE06's gap of 8.11 eV on r²SCAN's structure, has (+1/0) at 6.87 eV; (0/−1) at 7.62 eV; (−1/−2) at 8.07 eV.", "At a charge of +1, it has 6 O at 1.98 to 2.13 Å, where Al had 6 O at 1.86 to 1.97 Å. At a charge of 0, with one unpaired electron and 62% of the atoms' spin on one Hf, it has 6 O at 2.01 to 2.18 Å, where Al had 6 O at 1.86 to 1.97 Å. At a charge of −1, it has 6 O at 2.02 to 2.22 Å, where Al had 6 O at 1.86 to 1.97 Å, and lies 0.3 Å off the site, and one Al atom has moved 0.9 Å towards the defect's site. At a charge of −3, it has 6 O at 1.99 to 2.28 Å, where Al had 6 O at 1.86 to 1.97 Å, and lies 0.3 Å off the site, and one Al atom has moved 1.3 Å off its site.", "The defect's own relaxation in HSE06 gained 0.01 eV at +1, 0.01 eV at 0, 0.02 eV at −1, 0.01 eV at −2, 0.01 eV at −3, 0.02 eV at −4 and 0.02 eV at −5.", "At a charge of 0 the defect can capture a hole from the valence-band top, which frees 6.76 eV. The atoms then move, by 1.1 amu^½ Å in mass-weighted distance, and give 1.06 eV to phonons, so the emission peaks at 5.70 eV. Of that relaxation, 0.48 eV is the correction for the cell's size, mostly for the ions' polarisation beyond it. The motion and its forces are only those within the cell. By the forces that set off that motion, the phonons' mean energy is 90 meV, and so the Huang–Rhys factor is 12. That makes the band 0.73 eV wide at half its height in the cold, and 0.75 eV at 300 K. The two states' parabolas cross 7.7 eV up, which is the classical barrier to capture without light. Any error in HSE06's gap passes into these energies. Stiff modes rule the phonons' mean energy, so the Huang–Rhys factor is a lower bound. This isn't the light of a transition within Hf's own d or f shells, which wasn't calculated. This hybrid's light, as it's calculated here, wasn't checked against measurement.", "Where Hf has a partly filled d or f shell, its levels are less sure, since its starting structures and spins come from semilocal functionals, and a hybrid too can misplace such a shell. That near the conduction-band bottom, and at so high a charge, (−1/−3) may not lie in the gap at all, given the error of the correction for the cell's size.", "HSE06 often makes so wide a gap too narrow, by a few tenths of an eV or, in the widest, by over 2 eV, so levels may lie further from one edge or both than is given, and one just inside the true gap may be missed."], "on DD-RSH-CAM": ["Our DFT code then relaxed the perfect cell and seven of the defect's structures in DD-RSH-CAM, on the same lattice. The perfect cell's atoms hardly moved. The valence-band top and the gap of 9.99 eV are DD-RSH-CAM's by our DFT code for the crystal's own cell, whose atoms were relaxed likewise, but on a k-mesh and with its symmetry kept. That widened the gap by 0.01 eV. DD-RSH-CAM's share of exact exchange falls from 100% at short range to 32% at long range, which is the inverse of the crystal's electronic permittivity, and is half way between at 0.3 Å.", "At each structure's end our DFT code searched for a lower electronic state, with the net spin free. The atoms were held in that search, so it can miss a state that is lower only once they have moved. For the states that count it found none more than 0.03 eV lower.", "With r²SCAN, VASP also relaxed the states that are stable or nearly so in a larger supercell, of 190 atoms whose images lie 12.7 Å apart, and corrected them likewise. That changed their energies by −0.01 eV at +1, −0.05 eV at 0, +0.01 eV at −1, +0.04 eV at −2 and +0.08 eV at −3. DD-RSH-CAM wasn't run in that cell, and its energies at those charges are given the same changes. Any other charge takes the change of the nearest one that was repeated.", "As the Fermi level rises through the gap, the defect's charge goes from +1 to 0, then −1, then −3, then −5. (+1/0) lies 8.07 eV above the valence-band top and 1.92 eV below the conduction-band bottom. (0/−1) lies 8.75 eV above the valence-band top and 1.24 eV below the conduction-band bottom. (−1/−3) lies 9.28 eV above the valence-band top and 0.71 eV below the conduction-band bottom. It takes more than one electron at once, but there the charge −2 lies 0.04 eV higher, so near that a negative U isn't shown. (−3/−5) lies 9.89 eV above the valence-band top and 0.10 eV below the conduction-band bottom. It takes more than one electron at once (negative U), and there the charge −4 lies 0.12 eV higher.", "Counting from the valence-band top, the study from r²SCAN's energies, in HSE06's gap of 8.1 eV, has (+1/0) at 6.87 eV; (0/−1) at 7.62 eV; (−1/−2) at 8.07 eV. That puts (+1/0) 1.24 eV, (0/−1) 0.49 eV and (−1/−2) 0.04 eV below HSE06's conduction-band bottom.", "At a charge of +1, it has 6 O at 1.97 to 2.11 Å, where Al had 6 O at 1.86 to 1.97 Å. At a charge of 0, with one unpaired electron and 65% of the atoms' spin on one Hf, it has 6 O at 2.02 to 2.18 Å, where Al had 6 O at 1.86 to 1.97 Å. At a charge of −1, it has 6 O at 2.03 to 2.21 Å, where Al had 6 O at 1.86 to 1.97 Å, and one Al atom has moved 1.0 Å towards the defect's site. At a charge of −3, it has 6 O at 1.99 to 2.29 Å, where Al had 6 O at 1.86 to 1.97 Å, and lies 0.3 Å off the site, and one Al atom has moved 1.3 Å off its site. At a charge of −5, it has 6 O at 2.14 to 2.25 Å and 3 Al at 2.59 Å, where Al had 6 O at 1.86 to 1.97 Å and 2 Al at 2.65 to 2.79 Å, and lies 0.3 Å off the site, and one O atom has moved 1.3 Å off its site.", "The defect's own relaxation in DD-RSH-CAM gained 0.02 eV at +1, 0.02 eV at 0, 0.05 eV at −1, 0.03 eV at −2, 0.05 eV at −3, 0.08 eV at −4 and 0.08 eV at −5.", "At a charge of 0 the defect can capture a hole from the valence-band top, which frees 8.07 eV. The atoms then move, by 1.0 amu^½ Å in mass-weighted distance, and give 1.15 eV to phonons, so the emission peaks at 6.91 eV. Of that relaxation, 0.50 eV is the correction for the cell's size, mostly for the ions' polarisation beyond it. The motion and its forces are only those within the cell. By the forces that set off that motion, the phonons' mean energy is 94 meV, and so the Huang–Rhys factor is 12. That makes the band 0.78 eV wide at half its height in the cold, and 0.80 eV at 300 K. The two states' parabolas cross 10.4 eV up, which is the classical barrier to capture without light. Any error in DD-RSH-CAM's gap passes into these energies. Stiff modes rule the phonons' mean energy, so the Huang–Rhys factor is a lower bound. This isn't the light of a transition within Hf's own d or f shells, which wasn't calculated. This hybrid's light, as it's calculated here, wasn't checked against measurement.", "Where Hf has a partly filled d or f shell, its levels are less sure, since its starting structures and spins come from semilocal functionals, and a hybrid too can misplace such a shell. That near the conduction-band bottom, and at so high a charge, (−3/−5) may not lie in the gap at all, given the error of the correction for the cell's size. At a charge of −5 the correction for the cell's size is 3.3 eV. It takes the charge as a point, and hasn't been tested here at so high a charge, so what rests on that state is less sure than usual.", "In our tests on oxides of Zn, Cd or main-group metals, DD-RSH-CAM's gap was usually wider than the measured one, in nine of them by 0.7 eV on average. So this gap may be too wide, and levels may lie nearer one edge or both than is given."]}, "run_times": ["HSE06 single point, with a search for lower states, in our DFT code (80 atoms): 145 s on 8 vCPUs (AMD EPYC).", "HSE06 relaxation, with a search for lower states, in our DFT code (80 atoms): 60 s on 8 vCPUs (AMD EPYC).", "HSE06 band edges of the host in our DFT code (10 atoms): 10 s on 16 vCPUs (AMD EPYC).", "HSE06 relaxation of the host's own cell in our DFT code (10 atoms): 27 s on 8 vCPUs (Intel Xeon).", "HSE06 band edges of the host in our DFT code (10 atoms): 23 s on 8 vCPUs (AMD EPYC).", "HSE06 relaxation, with a search for lower states, in our DFT code, 7 runs (80 atoms): 13 to 28 s each on one H200.", "DD-RSH-CAM single point, with a search for lower states, in our DFT code (80 atoms): 190 s on 8 vCPUs (AMD EPYC).", "DD-RSH-CAM relaxation, with a search for lower states, in our DFT code (80 atoms): 142 s on 8 vCPUs (AMD EPYC).", "DD-RSH-CAM band edges of the host in our DFT code (10 atoms): 16 s on 16 vCPUs (AMD EPYC).", "DD-RSH-CAM relaxation of the host's own cell in our DFT code (10 atoms): 128 s on 8 vCPUs (Intel Xeon).", "DD-RSH-CAM band edges of the host in our DFT code (10 atoms): 110 s on 8 vCPUs (Intel Xeon).", "DD-RSH-CAM relaxation, with a search for lower states, in our DFT code, 7 runs (80 atoms): 21 to 59 s each on one H200.", "HSE06 single point, with a search for lower states, in our DFT code (80 atoms): 11 s on one H200.", "DD-RSH-CAM single point, with a search for lower states, in our DFT code (80 atoms): 19 s on one H200.", "HSE06 single point of a reference in our DFT code, 2 runs (1 to 2 atoms): 11 to 61 s each on 8 vCPUs (AMD EPYC).", "r²SCAN single point, with a search for lower states, in our DFT code, 5 runs (80 atoms): 42 to 107 s each on 8 vCPUs (AMD EPYC, Intel Xeon).", "r²SCAN single point of a reference in our DFT code, 2 runs (1 to 2 atoms): 3 to 7 s each on 8 vCPUs (AMD EPYC).", "G₀W₀ of the host in our DFT code (10 atoms): 29 s on 16 vCPUs (Intel Xeon).", "G₀W₀ of a doped supercell in our DFT code, 2 runs (80 atoms): 45 to 46 s each on 16 vCPUs (AMD EPYC)."]}